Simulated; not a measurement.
{"material": "TiN(001) on SiO₂(101) (α-cristobalite structure)", "family": "metal films on oxides and halides", "design": {"metal": "TiN(001)", "substrate": "cristobalite-SiO2(101)"}, "interface": "TiN(001) on SiO₂(101) (α-cristobalite structure)", "metal_structure": "rock salt", "model": "A clean film on a clean face, at 0 K. It is strained to a common cell with at least six of its atoms to a layer, and never to a smaller one or a multiple of that, even where the two lattices match, so it usually meets the face at many different sites. The work of adhesion is the work to part them, or twice the metal's surface energy if that is less. The contact angle follows from it by the Young–Dupré equation.", "method": "r²SCAN+rVV10 with PAW, in the DFT code. The learned potential PET-MAD searched for the face's reconstruction and the film's placing, and DFT relaxed the lowest that it found, with the ceramic's lower half held and the film's outer layers rigid. There is no dipole correction. The search had left different reconstructions on the slab's top and its underside, and the film was laid on each. The first is the top's, and the second is the underside's, copied to the top. The work is counted from the more stable interface, which is the second, to the lower of the two bare slabs and of the two free films. The structures, the distances and the work before the sides relax are that interface's. The ceramic's surface energy is that of a slab with the lower of those two reconstructions on both sides, by r²SCAN+rVV10, with its own PAW datasets and a smooth cutoff centred on 540 eV. Each material's crystal, the ceramic's surface energy and the metal's were calculated once beforehand, and aren't among this design's timed runs. The crystals are from the DFT code, and a surface energy whose method isn't given above is from the DFT code.", "check_against_measurements": {"summary": "The work of adhesion was compared with published wetting, mostly read at second hand (Harding 1970, Ogino 1973, Li 1992, Gladkikh 2015, and others). Nearly all is of liquid drops, whose works were divided by 0.78, the median ratio of the liquids' measured tensions to the calculated surface energies. On 46 pairs, changes were 0.73 J/m² off, against 0.84 for predicting none, but changes of substrate alone were no better than predicting none, and Fe, Co and Ni on silica came out about 1 J/m² too low. So the least change is supported only for a change of metal. A single contact angle, fitted to all pairs, does better, at 0.60. Pairs that reacted in the laboratory were left out, though some are allowed here, such as Ti on MgO. The angle was not scored, and the height and the barrier are unchecked. Three pairs that were found later, on Y₂O₃ and BaTiO₃, were missed by 0.4 to 0.6 J/m², and leave those figures nearly as they are. Only 16 of the listed crystals were compared, so the rest are unchecked, as are films of Sb, Bi and compounds.", "properties": {"work of adhesion": {"bar": "missed, with an error in a change of 0.73 J/m² where at most 0.45 was allowed, and 73% of signs right where 80% were needed", "least_change_taken_as_resolved": "0.8 J/m²"}}, "failed": {"a work of adhesion's change between two substrates": "an error in a change of 0.68 J/m², against a bar of 0.45 and 0.60 for predicting no change"}}, "warnings": ["The film is perfectly ordered, and none of its elements is let gather at a face. Its contact angle is only formal."], "caution": "Some of these results are doubtful; see the notes after them.", "work_of_adhesion_J_per_m2": null, "work_to_part_J_per_m2": null, "work_to_part_before_sides_relax_J_per_m2": null, "work_to_part_by_PET_MAD_J_per_m2": null, "given_back_as_sides_relax_J_per_m2": null, "contact_angle_degrees": null, "metal_surface_energy_J_per_m2": 1.78, "ceramic_surface_energy_mean_of_both_faces_J_per_m2": 0.78, "first_layer_above_highest_ceramic_atom_angstrom": null, "first_layer_to_nearest_ceramic_atom": null, "in_the_top_angstrom_of_a_cell_of_the_bare_face": "1 O, for the reconstruction under the film", "area_angstrom2": 122.5, "film_principal_strains": [0.0252, -0.0441], "angle_as_laid_between_film_shortest_in_plane_bond_and_face_shortest_repeat_degrees": 34.2, "k_mesh": [3, 2, 1], "electron_barrier_with_HSE06_edges_eV": null, "ceramic_HSE06_gap_on_its_mesh_eV": 7.63, "barrier_range_over_the_middle_atoms_eV": null, "barrier_definition": "The bulk's HSE06 conduction edge, lined up on the electrostatic potential at the slab's middle atoms, less the slab's r²SCAN+rVV10 Fermi level. The range is the span of those atoms' line-ups. That span is between single sites of a thin, relaxed slab, and isn't the mean's error. In 173 test designs the innermost atoms alone moved the mean by at most about 0.25 eV.", "crystals": ["SiO₂ is indexed in P41212, with a = 4.897 Å, c = 6.746 Å, as DFT relaxed it. It started from the Crystallography Open Database's entry 9009686, which PET-MAD relaxed first."], "structure_relaxed_by_PET_MAD": {"cell_angstrom": [[-8.336, 4.897, 0.0], [-8.336, -9.794, 0.0], [0.0, 0.0, 35.052]], "elements": ["O", "O", "O", "O", "O", "O", "Si", "Si", "Si", "O", "O", "O", "Si", "Si", "Si", "O", "O", "O", "O", "O", "O", "Si", "Si", "Si", "O", "O", "O", "Si", "Si", "Si", "O", "O", "O", "O", "O", "O", "O", "O", "O", "O", "O", "O", "Si", "Si", "Si", "O", "O", "O", "Si", "Si", "Si", "O", "O", "O", "O", "O", "O", "Si", "Si", "Si", "O", "O", "O", "Si", "Si", "Si", "O", "O", "O", "O", "O", "O", "O", "O", "O", "O", "O", "O", "Si", "Si", "Si", "O", "O", "O", "Si", "Si", "Si", "O", "O", "O", "O", "O", "O", "Si", "Si", "Si", "O", "O", "O", "Si", "Si", "Si", "O", "O", "O", "O", "O", "O", "O", "O", "O", "O", "O", "O", "Si", "Si", "Si", "O", "O", "O", "Si", "Si", "Si", "O", "O", "O", "O", "O", "O", "Si", "Si", "Si", "O", "O", "O", "Si", "Si", "Si", "O", "O", "O", "O", "O", "O", "Ti", "Ti", "Ti", "Ti", "Ti", "Ti", "Ti", "Ti", "Ti", "Ti", "Ti", "Ti", "Ti", "Ti", "N", "N", "N", "N", "N", "N", "N", "N", "N", "N", "N", "N", "N", "N", "Ti", "Ti", "Ti", "Ti", "Ti", "Ti", "Ti", "Ti", "Ti", "Ti", "Ti", "Ti", "Ti", "Ti", "N", "N", "N", "N", "N", "N", "N", "N", "N", "N", "N", "N", "N", "N", "Ti", "Ti", "Ti", "Ti", "Ti", "Ti", "Ti", "Ti", "Ti", "Ti", "Ti", "Ti", "Ti", "Ti", "N", "N", "N", "N", "N", "N", "N", "N", "N", "N", "N", "N", "N", "N", "Ti", "Ti", "Ti", "Ti", "Ti", "Ti", "Ti", "Ti", "Ti", "Ti", "Ti", "Ti", "Ti", "Ti", "N", "N", "N", "N", "N", "N", "N", "N", "N", "N", "N", "N", "N", "N"], "positions_angstrom": [[-13.863, -2.092, 5.5], [-5.527, 2.805, 5.5], [-5.527, -2.092, 5.5], [-7.74, -3.398, 6.55], [-7.74, -8.296, 6.55], [-7.74, 1.498, 6.55], [-8.752, -3.938, 7.697], [-8.752, -8.835, 7.697], [-8.752, 0.959, 7.697], [-9.179, -0.573, 7.425], [-9.18, -5.47, 7.425], [-0.844, -0.573, 7.425], [-13.265, -1.136, 6.72], [-13.265, -6.033, 6.72], [-4.929, -1.136, 6.72], [-13.737, -4.517, 6.678], [-5.401, 0.38, 6.678], [-5.401, -4.517, 6.678], [-14.009, -2.089, 7.857], [-5.673, 2.808, 7.857], [-5.673, -2.089, 7.857], [-14.497, -3.112, 6.639], [-6.161, 1.785, 6.639], [-6.161, -3.112, 6.639], [-10.084, -3.034, 7.692], [-10.084, -7.931, 7.692], [-10.084, 1.863, 7.692], [-10.458, -1.474, 7.845], [-10.458, -6.371, 7.845], [-2.122, -1.474, 7.845], [-11.669, -1.141, 6.838], [-11.669, -6.038, 6.838], [-3.333, -1.141, 6.838], [-7.99, -8.707, 9.103], [-7.99, 1.087, 9.103], [-7.99, -3.81, 9.103], [-10.878, -1.165, 9.364], [-10.878, -6.062, 9.364], [-2.543, -1.165, 9.364], [-14.089, -3.881, 10.438], [-5.753, 1.016, 10.438], [-5.753, -3.881, 10.438], [-15.674, -4.156, 10.53], [-7.338, 0.741, 10.53], [-7.338, -4.156, 10.53], [-7.6, -5.707, 10.88], [-7.6, 4.087, 10.88], [-7.6, -0.81, 10.88], [-11.242, -1.03, 10.928], [-11.242, -5.927, 10.928], [-2.906, -1.03, 10.928], [-11.613, -4.384, 11.217], [-3.278, 0.513, 11.217], [-11.613, 0.513, 11.217], [-12.52, -1.937, 11.312], [-12.52, -6.834, 11.312], [-4.184, -1.937, 11.312], [-12.93, -3.488, 11.488], [-4.594, 1.408, 11.488], [-4.594, -3.488, 11.488], [-8.035, -8.143, 11.67], [-8.035, 1.65, 11.67], [-8.035, -3.246, 11.67], [-8.396, -1.706, 11.965], [-8.396, -6.602, 11.965], [-8.396, 3.191, 11.965], [-9.984, -1.459, 11.833], [-9.984, -6.356, 11.833], [-1.648, -1.459, 11.833], [-13.404, -3.767, 13.024], [-5.12, 1.21, 13.015], [-5.188, -3.754, 12.98], [-7.954, -6.257, 13.485], [-7.965, 3.581, 13.483], [-7.964, -1.32, 13.476], [-11.418, -3.817, 14.82], [-3.023, 1.137, 14.639], [-11.302, 1.032, 14.328], [-12.982, -4.1, 14.531], [-4.603, 0.844, 14.482], [-4.566, -4.112, 14.408], [-4.843, -5.654, 14.811], [-13.291, -5.642, 14.91], [-4.884, -0.725, 14.749], [-8.42, -1.041, 14.985], [-8.426, -5.909, 14.976], [-8.482, 3.847, 14.979], [-8.865, -4.361, 15.091], [-8.882, -9.299, 15.229], [-8.84, 0.507, 15.21], [-9.711, -1.914, 15.43], [-9.677, -6.811, 15.47], [-9.778, 2.948, 15.345], [-10.083, -3.467, 15.628], [-10.122, -8.352, 15.613], [-10.173, 1.388, 15.412], [-13.85, -3.199, 15.559], [-5.394, 1.683, 15.628], [-5.25, -3.197, 15.564], [-5.638, -6.531, 15.901], [-5.711, 3.222, 15.984], [-5.584, -1.65, 15.859], [-7.189, -6.139, 15.987], [-7.297, 3.477, 16.02], [-7.173, -1.419, 15.945], [-10.259, -3.71, 17.239], [-2.226, 1.214, 17.17], [-10.862, 1.117, 16.859], [-13.31, -1.379, 17.362], [-13.525, -6.234, 17.496], [-4.964, -1.243, 17.307], [-9.657, -3.782, 19.835], [-9.763, -8.357, 19.693], [-9.728, 1.523, 19.167], [-10.827, -4.001, 18.701], [-2.646, 1.002, 18.692], [-11.055, 0.992, 18.429], [-11.299, -0.542, 18.864], [-11.332, -5.519, 18.85], [-3.022, -0.541, 18.995], [-6.827, -5.774, 20.04], [-15.275, -5.673, 19.86], [-7.048, -0.845, 19.405], [-15.702, -4.438, 18.837], [-7.381, 0.299, 18.256], [-7.555, -5.074, 18.741], [-7.586, -7.127, 20.566], [-7.505, 2.644, 19.645], [-7.613, -2.328, 19.136], [-8.212, -8.533, 20.009], [-8.185, 1.218, 19.367], [-8.061, -3.778, 19.63], [-12.064, -3.036, 19.063], [-3.934, 1.888, 19.117], [-3.945, -3.004, 18.987], [-12.56, -1.538, 18.753], [-12.692, -6.372, 18.854], [-4.333, -1.453, 18.758], [-5.265, -6.055, 19.948], [-13.674, -5.808, 20.062], [-5.496, -1.012, 19.827], [-16.153, -4.883, 21.065], [-7.924, 0.033, 20.519], [-7.193, -4.406, 20.948], [-9.195, -0.747, 23.28], [-6.219, -1.447, 23.307], [-3.251, -2.156, 23.3], [-8.611, 2.042, 23.328], [-9.826, -3.547, 23.293], [-6.858, -4.239, 23.174], [-12.18, -0.053, 23.292], [-13.358, -5.656, 23.288], [-10.41, -6.352, 23.315], [-7.431, -7.058, 23.276], [-12.775, -2.849, 23.304], [-5.632, 1.344, 23.322], [-11.005, -9.15, 23.308], [-16.343, -4.964, 23.206], [-7.406, 0.302, 23.219], [-4.445, -0.402, 23.136], [-1.476, -1.109, 23.134], [-15.148, -6.715, 23.129], [-8.028, -2.486, 23.11], [-5.037, -3.199, 23.118], [-10.389, 0.997, 23.123], [-11.591, -4.599, 23.124], [-8.646, -5.306, 23.173], [-5.641, -6.003, 23.114], [-10.994, -1.798, 23.116], [-12.182, -7.402, 23.124], [-9.219, -8.096, 23.126], [-14.542, -3.899, 23.17], [-10.403, 0.992, 25.331], [-7.424, 0.291, 25.344], [-4.443, -0.409, 25.34], [-1.459, -1.095, 25.324], [-10.994, -1.797, 25.326], [-8.015, -2.513, 25.311], [-5.058, -3.214, 25.313], [-14.581, -3.902, 25.315], [-11.594, -4.599, 25.335], [-8.602, -5.299, 25.316], [-5.657, -5.986, 25.304], [-15.167, -6.683, 25.324], [-12.187, -7.397, 25.339], [-9.196, -8.111, 25.316], [-9.209, -0.757, 25.294], [-6.228, -1.458, 25.304], [-3.254, -2.157, 25.298], [-8.614, 2.046, 25.314], [-9.806, -3.551, 25.297], [-6.831, -4.25, 25.278], [-12.189, -0.055, 25.293], [-13.374, -5.649, 25.299], [-10.398, -6.352, 25.306], [-7.423, -7.051, 25.301], [-12.783, -2.849, 25.299], [-5.632, 1.346, 25.311], [-10.994, -9.15, 25.303], [-16.352, -4.953, 25.299], [-9.209, -0.753, 27.439], [-6.232, -1.452, 27.439], [-3.255, -2.152, 27.439], [-8.613, 2.046, 27.439], [-9.804, -3.551, 27.439], [-6.827, -4.251, 27.439], [-12.186, -0.053, 27.439], [-13.377, -5.65, 27.439], [-10.4, -6.349, 27.439], [-7.422, -7.049, 27.439], [-12.781, -2.851, 27.439], [-5.636, 1.346, 27.439], [-10.995, -9.148, 27.439], [-16.354, -4.95, 27.439], [-7.422, 0.297, 27.44], [-4.446, -0.403, 27.44], [-1.468, -1.103, 27.44], [-15.163, -6.699, 27.44], [-8.018, -2.502, 27.44], [-5.041, -3.201, 27.44], [-10.4, 0.996, 27.44], [-11.59, -4.6, 27.44], [-8.613, -5.3, 27.44], [-5.636, -6.0, 27.44], [-10.995, -1.802, 27.44], [-12.186, -7.399, 27.44], [-9.209, -8.098, 27.44], [-14.567, -3.901, 27.44], [-10.4, 0.996, 29.552], [-7.422, 0.297, 29.552], [-4.445, -0.403, 29.552], [-1.468, -1.103, 29.552], [-10.995, -1.802, 29.552], [-8.018, -2.502, 29.552], [-5.041, -3.201, 29.552], [-14.567, -3.901, 29.552], [-11.59, -4.6, 29.552], [-8.613, -5.3, 29.552], [-5.636, -6.0, 29.552], [-15.163, -6.699, 29.552], [-12.186, -7.399, 29.552], [-9.209, -8.098, 29.552], [-9.209, -0.753, 29.552], [-6.232, -1.452, 29.552], [-3.255, -2.152, 29.552], [-8.613, 2.046, 29.552], [-9.804, -3.551, 29.552], [-6.827, -4.251, 29.552], [-12.186, -0.053, 29.552], [-13.377, -5.65, 29.552], [-10.4, -6.349, 29.552], [-7.422, -7.049, 29.552], [-12.781, -2.851, 29.552], [-5.636, 1.346, 29.552], [-10.995, -9.148, 29.552], [-16.354, -4.95, 29.552]]}, "structure_relaxed_by_DFT": {"cell_angstrom": [[-8.336, 4.897, 0.0], [-8.336, -9.794, 0.0], [0.0, 0.0, 35.052]], "elements": ["O", "O", "O", "O", "O", "O", "Si", "Si", "Si", "O", "O", "O", "Si", "Si", "Si", "O", "O", "O", "O", "O", "O", "Si", "Si", "Si", "O", "O", "O", "Si", "Si", "Si", "O", "O", "O", "O", "O", "O", "O", "O", "O", "O", "O", "O", "Si", "Si", "Si", "O", "O", "O", "Si", "Si", "Si", "O", "O", "O", "O", "O", "O", "Si", "Si", "Si", "O", "O", "O", "Si", "Si", "Si", "O", "O", "O", "O", "O", "O", "O", "O", "O", "O", "O", "O", "Si", "Si", "Si", "O", "O", "O", "Si", "Si", "Si", "O", "O", "O", "O", "O", "O", "Si", "Si", "Si", "O", "O", "O", "Si", "Si", "Si", "O", "O", "O", "O", "O", "O", "O", "O", "O", "O", "O", "O", "Si", "Si", "Si", "O", "O", "O", "Si", "Si", "Si", "O", "O", "O", "O", "O", "O", "Si", "Si", "Si", "O", "O", "O", "Si", "Si", "Si", "O", "O", "O", "O", "O", "O", "Ti", "Ti", "Ti", "Ti", "Ti", "Ti", "Ti", "Ti", "Ti", "Ti", "Ti", "Ti", "Ti", "Ti", "N", "N", "N", "N", "N", "N", "N", "N", "N", "N", "N", "N", "N", "N", "Ti", "Ti", "Ti", "Ti", "Ti", "Ti", "Ti", "Ti", "Ti", "Ti", "Ti", "Ti", "Ti", "Ti", "N", "N", "N", "N", "N", "N", "N", "N", "N", "N", "N", "N", "N", "N", "Ti", "Ti", "Ti", "Ti", "Ti", "Ti", "Ti", "Ti", "Ti", "Ti", "Ti", "Ti", "Ti", "Ti", "N", "N", "N", "N", "N", "N", "N", "N", "N", "N", "N", "N", "N", "N", "Ti", "Ti", "Ti", "Ti", "Ti", "Ti", "Ti", "Ti", "Ti", "Ti", "Ti", "Ti", "Ti", "Ti", "N", "N", "N", "N", "N", "N", "N", "N", "N", "N", "N", "N", "N", "N"], "positions_angstrom": [[-13.863, -2.092, 5.5], [-5.527, 2.805, 5.5], [-5.527, -2.092, 5.5], [-7.74, -3.398, 6.55], [-7.74, -8.296, 6.55], [-7.74, 1.498, 6.55], [-8.752, -3.938, 7.697], [-8.752, -8.835, 7.697], [-8.752, 0.959, 7.697], [-9.179, -0.573, 7.425], [-9.18, -5.47, 7.425], [-0.844, -0.573, 7.425], [-13.265, -1.136, 6.72], [-13.265, -6.033, 6.72], [-4.929, -1.136, 6.72], [-13.737, -4.517, 6.678], [-5.401, 0.38, 6.678], [-5.401, -4.517, 6.678], [-14.009, -2.089, 7.857], [-5.673, 2.808, 7.857], [-5.673, -2.089, 7.857], [-14.497, -3.112, 6.639], [-6.161, 1.785, 6.639], [-6.161, -3.112, 6.639], [-10.084, -3.034, 7.692], [-10.084, -7.931, 7.692], [-10.084, 1.863, 7.692], [-10.458, -1.474, 7.845], [-10.458, -6.371, 7.845], [-2.122, -1.474, 7.845], [-11.669, -1.141, 6.838], [-11.669, -6.038, 6.838], [-3.333, -1.141, 6.838], [-7.99, -8.707, 9.103], [-7.99, 1.087, 9.103], [-7.99, -3.81, 9.103], [-10.878, -1.165, 9.364], [-10.878, -6.062, 9.364], [-2.543, -1.165, 9.364], [-14.089, -3.881, 10.438], [-5.753, 1.016, 10.438], [-5.753, -3.881, 10.438], [-15.674, -4.156, 10.53], [-7.338, 0.741, 10.53], [-7.338, -4.156, 10.53], [-7.6, -5.707, 10.88], [-7.6, 4.087, 10.88], [-7.6, -0.81, 10.88], [-11.242, -1.03, 10.928], [-11.242, -5.927, 10.928], [-2.906, -1.03, 10.928], [-11.613, -4.384, 11.217], [-3.278, 0.513, 11.217], [-11.613, 0.513, 11.217], [-12.52, -1.937, 11.312], [-12.52, -6.834, 11.312], [-4.184, -1.937, 11.312], [-12.93, -3.488, 11.488], [-4.594, 1.408, 11.488], [-4.594, -3.488, 11.488], [-8.035, -8.143, 11.67], [-8.035, 1.65, 11.67], [-8.035, -3.246, 11.67], [-8.396, -1.706, 11.965], [-8.396, -6.602, 11.965], [-8.396, 3.191, 11.965], [-9.984, -1.459, 11.833], [-9.984, -6.356, 11.833], [-1.648, -1.459, 11.833], [-13.427, -3.771, 13.004], [-5.134, 1.2, 12.995], [-5.185, -3.767, 12.965], [-7.942, -6.249, 13.467], [-7.968, 3.578, 13.472], [-7.953, -1.32, 13.46], [-11.396, -3.846, 14.715], [-3.029, 1.111, 14.59], [-11.307, 1.025, 14.316], [-12.973, -4.122, 14.513], [-4.612, 0.819, 14.472], [-4.568, -4.134, 14.408], [-4.86, -5.679, 14.77], [-13.297, -5.668, 14.849], [-4.908, -0.752, 14.698], [-8.422, -1.057, 14.982], [-8.424, -5.924, 14.974], [-8.482, 3.836, 14.985], [-8.859, -4.376, 15.08], [-8.898, -9.314, 15.202], [-8.846, 0.491, 15.173], [-9.719, -1.938, 15.379], [-9.69, -6.83, 15.406], [-9.772, 2.923, 15.332], [-10.099, -3.49, 15.6], [-10.143, -8.367, 15.597], [-10.179, 1.364, 15.424], [-13.813, -3.216, 15.549], [-5.407, 1.667, 15.595], [-5.27, -3.217, 15.537], [-5.624, -6.548, 15.905], [-5.692, 3.212, 15.97], [-5.581, -1.665, 15.849], [-7.185, -6.182, 15.966], [-7.28, 3.477, 15.996], [-7.174, -1.441, 15.924], [-10.346, -3.735, 17.175], [-2.272, 1.214, 17.126], [-10.867, 1.067, 16.847], [-13.277, -1.365, 17.33], [-13.454, -6.236, 17.436], [-4.913, -1.254, 17.252], [-9.662, -3.722, 19.749], [-9.75, -8.351, 19.625], [-9.711, 1.524, 19.133], [-10.85, -4.006, 18.683], [-2.646, 0.993, 18.678], [-11.043, 0.968, 18.441], [-11.289, -0.57, 18.853], [-11.31, -5.541, 18.828], [-2.994, -0.564, 18.93], [-6.851, -5.739, 20.052], [-15.272, -5.639, 19.846], [-7.041, -0.818, 19.391], [-15.668, -4.386, 18.818], [-7.378, 0.312, 18.213], [-7.572, -5.052, 18.718], [-7.607, -7.099, 20.519], [-7.485, 2.688, 19.511], [-7.605, -2.298, 19.084], [-8.208, -8.516, 20.009], [-8.157, 1.247, 19.342], [-8.058, -3.744, 19.612], [-12.111, -3.06, 19.014], [-3.948, 1.867, 19.082], [-3.949, -3.022, 18.943], [-12.574, -1.543, 18.761], [-12.682, -6.382, 18.846], [-4.319, -1.464, 18.735], [-5.291, -6.029, 19.907], [-13.67, -5.799, 20.008], [-5.48, -0.99, 19.762], [-16.179, -4.889, 21.026], [-7.883, 0.082, 20.49], [-7.204, -4.355, 20.915], [-9.207, -0.746, 23.275], [-6.227, -1.448, 23.293], [-3.258, -2.153, 23.281], [-8.618, 2.042, 23.302], [-9.822, -3.544, 23.279], [-6.854, -4.234, 23.218], [-12.192, -0.051, 23.268], [-13.37, -5.653, 23.276], [-10.411, -6.348, 23.283], [-7.434, -7.054, 23.278], [-12.783, -2.849, 23.277], [-5.635, 1.344, 23.292], [-11.001, -9.15, 23.28], [-16.351, -4.965, 23.24], [-7.416, 0.301, 23.209], [-4.45, -0.402, 23.128], [-1.478, -1.108, 23.136], [-15.158, -6.712, 23.108], [-8.03, -2.486, 23.102], [-5.043, -3.196, 23.12], [-10.398, 0.998, 23.115], [-11.595, -4.599, 23.117], [-8.64, -5.304, 23.163], [-5.65, -6.001, 23.095], [-11.003, -1.797, 23.116], [-12.188, -7.401, 23.122], [-9.217, -8.098, 23.106], [-14.556, -3.898, 23.157], [-10.408, 0.996, 25.299], [-7.425, 0.295, 25.316], [-4.445, -0.407, 25.305], [-1.463, -1.096, 25.298], [-10.999, -1.796, 25.299], [-8.019, -2.509, 25.287], [-5.056, -3.21, 25.291], [-14.578, -3.902, 25.294], [-11.596, -4.598, 25.298], [-8.612, -5.297, 25.294], [-5.653, -5.988, 25.273], [-15.168, -6.686, 25.292], [-12.189, -7.398, 25.307], [-9.202, -8.109, 25.285], [-9.212, -0.753, 25.281], [-6.235, -1.454, 25.288], [-3.259, -2.154, 25.279], [-8.617, 2.046, 25.292], [-9.81, -3.549, 25.28], [-6.835, -4.249, 25.28], [-12.194, -0.052, 25.273], [-13.378, -5.648, 25.282], [-10.4, -6.351, 25.279], [-7.427, -7.048, 25.289], [-12.79, -2.847, 25.276], [-5.64, 1.348, 25.287], [-10.997, -9.148, 25.279], [-16.356, -4.95, 25.296], [-9.212, -0.752, 27.418], [-6.236, -1.452, 27.418], [-3.258, -2.152, 27.418], [-8.617, 2.046, 27.418], [-9.808, -3.551, 27.418], [-6.831, -4.25, 27.418], [-12.19, -0.053, 27.418], [-13.38, -5.649, 27.418], [-10.403, -6.349, 27.418], [-7.426, -7.048, 27.418], [-12.785, -2.851, 27.418], [-5.64, 1.346, 27.418], [-10.999, -9.147, 27.418], [-16.358, -4.95, 27.418], [-7.426, 0.297, 27.418], [-4.449, -0.403, 27.418], [-1.472, -1.102, 27.418], [-15.167, -6.699, 27.418], [-8.022, -2.501, 27.418], [-5.045, -3.201, 27.418], [-10.403, 0.996, 27.418], [-11.594, -4.6, 27.418], [-8.617, -5.3, 27.418], [-5.64, -5.999, 27.418], [-10.999, -1.802, 27.418], [-12.19, -7.398, 27.418], [-9.212, -8.098, 27.418], [-14.571, -3.9, 27.418], [-10.403, 0.996, 29.531], [-7.426, 0.297, 29.531], [-4.449, -0.403, 29.531], [-1.472, -1.102, 29.531], [-10.999, -1.802, 29.531], [-8.022, -2.501, 29.531], [-5.045, -3.201, 29.531], [-14.571, -3.9, 29.531], [-11.594, -4.6, 29.531], [-8.617, -5.3, 29.531], [-5.64, -5.999, 29.531], [-15.167, -6.699, 29.531], [-12.19, -7.398, 29.531], [-9.212, -8.098, 29.531], [-9.212, -0.752, 29.531], [-6.236, -1.452, 29.531], [-3.258, -2.152, 29.531], [-8.617, 2.046, 29.531], [-9.808, -3.551, 29.531], [-6.831, -4.25, 29.531], [-12.19, -0.053, 29.531], [-13.38, -5.649, 29.531], [-10.403, -6.349, 29.531], [-7.426, -7.048, 29.531], [-12.785, -2.851, 29.531], [-5.64, 1.346, 29.531], [-10.999, -9.147, 29.531], [-16.358, -4.95, 29.531]]}, "notes_on_the_results": {"warnings": ["The face's reconstructions come from short searches, so the film or the bare face may prefer yet another."], "why_null": "Values of work_of_adhesion_J_per_m2, work_to_part_J_per_m2, work_to_part_before_sides_relax_J_per_m2, work_to_part_by_PET_MAD_J_per_m2, given_back_as_sides_relax_J_per_m2, contact_angle_degrees, first_layer_above_highest_ceramic_atom_angstrom, first_layer_to_nearest_ceramic_atom, electron_barrier_with_HSE06_edges_eV and barrier_range_over_the_middle_atoms_eV that aren't known to be sound are left out."}, "run_times": ["search of a film's placings with PET-MAD (256 atoms): 177 s on 16 vCPUs (AMD EPYC).", "r²SCAN+rVV10 relaxation of a slab, 5 runs (112 to 256 atoms): 64 to 596 s each on 16 vCPUs (AMD EPYC).", "r²SCAN+rVV10 single point of a bare slab, 2 runs (144 atoms): 120 to 198 s each on 16 vCPUs (Intel Xeon).", "r²SCAN+rVV10 single point of a bare film in the DFT code, 2 runs (112 atoms): 165 to 232 s each on 16 vCPUs (AMD EPYC, Intel Xeon).", "r²SCAN+rVV10 single point of a joined cell, 2 runs (256 atoms): 106 to 116 s each on 32 vCPUs (AMD EPYC, Intel Xeon).", "r²SCAN+rVV10 single point of a crystal (12 atoms): 40 s on 16 vCPUs (Intel Xeon).", "HSE06 single point of a crystal (12 atoms): 16 s on 16 vCPUs (Intel Xeon).", "search of a film's placings with PET-MAD (256 atoms): 411 s on 16 vCPUs (AMD EPYC).", "r²SCAN+rVV10 relaxation of a joined cell (256 atoms): 1,443 s on 32 vCPUs (Intel Xeon).", "r²SCAN+rVV10 relaxation of a bare slab, 2 runs (144 atoms): 287 to 505 s each on 16 vCPUs (Intel Xeon).", "r²SCAN+rVV10 relaxation of a bare film in the DFT code, 2 runs (112 atoms): 203 to 643 s each on 16 vCPUs (AMD EPYC, Intel Xeon)."]}